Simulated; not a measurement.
{"formula": "AcRhTeO6", "space_group": "P312", "property": "elastic stiffness", "method": {"name": "r²SCAN, from the stresses under strains of about 1% with the atoms relaxed, at 0 K", "program": "dft", "known_error": "In our tests of r²SCAN on semiconductors and insulators without moments, the bulk modulus was typically 6% from the measured one (167 crystals), and the shear modulus 4%, mostly too high (57)."}, "notes": ["The constants are the independent ones, in Voigt's notation, with x along a and y in the plane of a and b.", "The first three moduli are a polycrystal's, as Hill's means of Reuss's and Voigt's bounds, and they give the sound speeds and the Debye temperature. The hydrostatic bulk modulus is a single crystal's, in the limit of zero pressure. The minimum conductivity is Cahill's estimate of what vibrations alone would carry in the same solid fully disordered, at high temperature, and isn't the crystal's.", "An elastically stable crystal can still have unstable vibrations.", "The values leave out spin–orbit coupling.", "The remaining notes are on the crystal's structure and ground state.", "In our tests on compounds of Rh, Ir, Pd, Pt or Au with oxygen or a halogen, the gap in r²SCAN was typically 30 to 50% narrower than HSE06's, which may itself be too wide."], "structure": {"cell": {"a": 5.266, "c": 5.384}, "sites": [["Rh", "1a", 0, 0, 0], ["Ac", "1d", "1/3", "2/3", 0.5], ["Te", "1e", "2/3", "1/3", 0], ["O", "6l", 0.3471, 0.0434, 0.7975]], "relaxed_in": "r²SCAN", "starting_structure": "a calculated one from the Alexandria database"}, "values": {"bulk_modulus_GPa": 143, "shear_modulus_GPa": 50.0, "young_modulus_GPa": 134, "poisson_ratio": 0.34, "elastically_stable": true, "elastic_constants_GPa": {"C11": 235, "C12": 137, "C13": 98.2, "C33": 176, "C44": 58.5, "C15": 21.6}, "density_g_per_cm3": 7.11, "hydrostatic_bulk_modulus_GPa": 139, "bulk_modulus_bounds_GPa": [139, 146], "shear_modulus_bounds_GPa": [46.0, 54.0], "universal_anisotropy_index": 0.91, "bulk_over_shear_modulus": 2.85, "young_moduli_along_x_y_z_GPa": [125, 125, 124], "linear_compressibilities_along_x_y_z_per_TPa": [1.68, 1.68, 3.8], "longitudinal_sound_speed_km_per_s": 5.43, "transverse_sound_speed_km_per_s": 2.65, "mean_sound_speed_km_per_s": 2.98, "debye_temperature_K": 365, "minimum_lattice_thermal_conductivity_W_per_m_K": 1.0}, "ground_state": {"method": "r²SCAN", "program": "dft", "energy_above_hull_meV_per_atom": 0, "magnetic_order": "none"}, "run_times": {"this_property": ["r²SCAN relaxation in a fixed cell for the elastic constants, 4 runs (9 atoms, 150 k-points, 7 steps): 41 to 82 s each on 16 vCPUs (Intel Xeon), summing to 4.1 min.", "r²SCAN relaxation in a fixed cell for the elastic constants (9 atoms, 150 k-points, 2 steps): 44 s on 4 vCPUs (Intel Xeon).", "Together these used 69 vCPU-minutes."]}}